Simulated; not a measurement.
{"property": "hyperfine couplings of a paramagnetic defect, as ESR and ENDOR would see them", "host": "4H-SiC", "formula": "SiC", "defect": "As on a site of Si next to an interstitial H", "symbol": "As_Si–H_i", "charge": 1, "spin_S": "1/2", "lies_on": "the quasi-cubic site of Si", "method": "Every coupling is calculated by DFT, and not measured, in the plane-wave PAW program VASP 6.6.1 (a patched build), with the tensors as in Szász, Hornos, Marsman and Gali (Phys. Rev. B 88, 075202). Each is under its method's name: the screened hybrid HSE06; DD-PBE0, an unscreened hybrid with a share of 1/ε∞ = 0.151 of exact exchange (with ε∞ from r²SCAN in our DFT code); the meta-GGA r²SCAN; or the GGA PBEsol. With less exact exchange a trapped carrier tends to spread further. The cell has 160 sites, on r²SCAN's lattice from our DFT code, with the Γ point alone, a cutoff of 400 eV and the PAW files As_GW, C, H and Si_GW. The starting structure and the spin came from an earlier search over sites, shapes and spins, in r²SCAN and HSE06 in our DFT code. HSE06 relaxed it at that spin, aiming at forces under 0.05 eV/Å. Each method was then made self-consistent at that one structure and spin, from HSE06's orbitals. To show the one k-point's error, which is probably smaller in the hybrids, PBEsol was also run on a 2×2×2 Monkhorst–Pack mesh. The contact term includes VASP's perturbative term for the core's polarisation at C, which VASP finds with a GGA's potential in every method. It leaves out the frozen core's polarisation at As and Si. The calculation is scalar-relativistic, with no spin–orbit coupling, and so has no g shift and no orbital term. It has no vibrations either. Nuclear spins, moments and abundances are from EasySpin's table, after Stone (IAEA INDC(NDS)-0658 and 0650).", "lab_check": "For nuclei other than transition-metal guests' own, the method passed its check against 73 measured couplings of 45 centres: HSE06's median error in a coupling's size was 7%, with 65 within 30%. DD-PBE0's was 7%, r²SCAN's 10% and PBEsol's 19%. HSE06's median error in 16 measured quadrupole couplings' sizes was 8%, and 58 of 71 centres had the point group of their source's model. Signs weren't checked, and many of the measured values were read from abstracts or from others' tables. Another 8 measured centres have no finished calculation.", "known_error": "In tests in HSE06 on a few centres, the largest coupling of the atom with the most spin changed by up to 7% in a cell twice as large (5 centres, in SiC, AlN, Si₃N₄ and HfO₂), by up to 3% with a higher cutoff and finer grids (9 centres), and by under 1% when relaxed further (10). In the first two of those tests, weaker couplings changed by up to 11% and 6%. All of those were at the Γ point. For five more centres in smaller cells of InGaZnO₄, In₂O₃ and ZnO, three of them at a mean-value point, the higher cutoff and finer grids changed none by over 4%. In narrower gaps the spin reaches further, and the errors are larger: for Se⁺ in Si, in PBEsol, 512 sites on a mesh changed the nearest Si's coupling by about 20%, and a weaker one by over a factor of two. Each PAW file was tested on a few small radicals or free ions, against all-electron X2C in PySCF in the same functional, with the coupling's operator by our own code. Each isotope below has VASP's error in a for the worst test with s-like spin, and for the worst with pure p or d spin, whose a comes from polarisation alone, where there was such a test. Those errors are percentages of the all-electron HSE06 value, and a positive one lies on the side away from zero. With p or d spin, much of r²SCAN's and PBEsol's difference from HSE06 in a is this error in the core's treatment, so b and the atoms' spins compare the functionals more fairly. The field gradients weren't tested in that way. Quadrupole couplings of B, Zn, Ga, Ge and In may be somewhat off. Searching 61 defects again, with three times the random moves, found a lower state at 7 of their 183 stable charges (4%).", "definitions": "Couplings are for H = S·A·I, with the state's whole spin S, and include the sign of the isotope's magnetic moment. The isotropic part a is the contact term. The axial part b is half of the dipolar principal value of largest size, so an axial tensor has a + 2b along its axis and a − b across it. At g = 2, 28.0 MHz splits a line by 1 mT. Vzz is the electric field gradient's principal value of largest size, and η is |Vxx − Vyy|/|Vzz|. In the methods other than HSE06, b and Vzz are from the principal values whose axes lie nearest to HSE06's. An atom's spin is the net spin, in electrons, of all the space that is nearer to it than to any other atom, so a vacancy's is shared among its neighbours. The parts by angular momentum are those within its PAW sphere, which misses much of a diffuse orbital and can take in some of a neighbour's. Places are in Å from the defect's middle. They and the axes are in the Cartesian frame of the primitive cell below. A small v is a vacancy.", "notes": ["In the search this charge was never the lowest, at any Fermi level in the gap, so it would be seen only out of equilibrium, as after light or irradiation."], "structure_in_HSE06": {"in_words": "One H lies between the sites, with 1 C at 1.13 Å. One As lies on a 4-fold site of Si, with 4 C at 1.92 to 2.38 Å. Those two atoms are 3.51 Å apart.", "atoms_as_element_x_y_z_spin": ["H -1.41 -0.81 -0.65 0.12", "As 1.41 0.81 0.65 0.38", "C -0.52 -0.30 -0.17 0.07", "C 2.93 -0.13 -0.03 0.06", "C 1.35 2.60 -0.03 0.06", "C 1.36 0.78 2.57 0.07", "Si -0.21 -0.12 -2.01 0.02", "Si -1.82 0.80 0.62 0.01", "Si -0.22 -1.98 0.62 0.01", "C -3.34 -0.11 -0.01 0.01", "C -1.77 -2.83 -0.01 0.01", "Si -1.75 -2.80 -1.92 0.00", "Si -3.30 -0.11 -1.92 0.00", "Si -3.30 -1.90 0.61 0.00", "C -1.75 0.78 -2.57 0.00", "C -0.20 -1.91 -2.57 0.00"]}, "spin_on_all_atoms_by_element": {"HSE06": {"As": 0.38, "C": 0.35, "H": 0.12, "Si": 0.15}, "DD-PBE0": {"As": 0.36, "C": 0.36, "H": 0.11, "Si": 0.16}, "r²SCAN": {"As": 0.37, "C": 0.36, "H": 0.12, "Si": 0.16}, "PBEsol": {"As": 0.32, "C": 0.39, "H": 0.11, "Si": 0.18}, "PBEsol on the mesh": {"As": 0.32, "C": 0.39, "H": 0.11, "Si": 0.18}}, "isotopes": {"⁷⁵As": {"I": "3/2", "γ/2π_MHz/T": 7.315, "Q_barn": 0.314, "natural_abundance_percent": 100.0, "tests_on_radicals": {"with s-like spin": {"all_electron_a_in_HSE06_MHz": 1127, "VASP's_error_percent": {"HSE06": 2, "r²SCAN": -3, "PBEsol": 3}}, "with pure p spin": {"all_electron_a_in_HSE06_MHz": -25.0, "VASP's_error_percent": {"HSE06": 43, "r²SCAN": 218, "PBEsol": -30}}, "VASP's_error_in_b_in_HSE06_percent": 1}}, "¹H": {"I": "1/2", "γ/2π_MHz/T": 42.577, "natural_abundance_percent": 99.9885, "tests_on_radicals": {"with s-like spin": {"all_electron_a_in_HSE06_MHz": 1440, "VASP's_error_percent": {"HSE06": 0, "r²SCAN": 1, "PBEsol": 0}}}}, "¹³C": {"I": "1/2", "γ/2π_MHz/T": 10.708, "natural_abundance_percent": 1.07, "tests_on_radicals": {"with s-like spin": {"all_electron_a_in_HSE06_MHz": 288, "VASP's_error_percent": {"HSE06": 1, "r²SCAN": 9, "PBEsol": 5}}, "with pure p spin": {"all_electron_a_in_HSE06_MHz": 83.2, "VASP's_error_percent": {"HSE06": 5, "r²SCAN": 40, "PBEsol": 19}}, "VASP's_error_in_b_in_HSE06_percent": 3}}, "²⁹Si": {"I": "1/2", "γ/2π_MHz/T": -8.465, "natural_abundance_percent": 4.6832, "tests_on_radicals": {"with s-like spin": {"all_electron_a_in_HSE06_MHz": -416, "VASP's_error_percent": {"HSE06": 1, "r²SCAN": -5, "PBEsol": 2}}, "with pure p spin": {"all_electron_a_in_HSE06_MHz": -145, "VASP's_error_percent": {"HSE06": 3, "r²SCAN": -15, "PBEsol": 8}}, "VASP's_error_in_b_in_HSE06_percent": -1}}}, "about_the_shells": "No symmetry was imposed on the runs. The approximate point group has those of the crystal's operations that keep the nearby atoms within 0.07 Å (0.2 Å in a flexible network, if its bonds match), and the main spins and their couplings within 15%, in HSE06 or on a mesh if one was run. Spins and tensors are averaged over it, since the supercell and its k-point often have less symmetry than the defect. Where they split like nuclei by more than that, the group found is too low. A shell is the nuclei of one element that lie about as far from the defect's middle and whose principal values match within about 5% of the largest, by symmetry or by chance. Its values are their mean, and its place, neighbours and axis are those of one of them. Only the defect's own atoms, those with the most spin and the most strongly coupled are given, and none that lies nearly as close to the defect's image in the next cell. The values are for one frozen structure, whose spin can be gathered on fewer atoms than ESR finds. A real centre that hops or tunnels between like distortions shows their average, and one on another of the host's sites may differ.", "approximate_point_group": "Cs", "shells": [{"nucleus": "⁷⁵As", "count": 1, "role": "the defect's own and the one with the most spin in HSE06", "place_Å": "1.41 0.81 0.65", "neighbours": "3 C at 1.92 Å", "spin_on_each_atom": {"HSE06": 0.377, "DD-PBE0": 0.359, "r²SCAN": 0.367, "PBEsol": 0.318, "PBEsol on the mesh": 0.32}, "spin_in_its_sphere_in_HSE06": {"s": 0.07, "p": 0.219, "d": -0.001}, "isotropic_a_MHz": {"HSE06": 1611, "DD-PBE0": 1540, "r²SCAN": 1579, "PBEsol": 1418, "PBEsol on the mesh": 1425}, "axial_b_MHz": {"HSE06": 160, "DD-PBE0": 152, "r²SCAN": 156, "PBEsol": 131, "PBEsol on the mesh": 132}, "principal_values_in_HSE06_MHz": [1932, 1453, 1450], "axis_of_b_in_HSE06": "0.82 0.47 0.33", "quadrupole_coupling_eQVzz/h_MHz": {"HSE06": 10.2, "DD-PBE0": 9.11, "r²SCAN": 9.74, "PBEsol": 7.22, "PBEsol on the mesh": 7.75}, "η_in_HSE06": 0.82}, {"nucleus": "¹H", "count": 1, "role": "the defect's own", "place_Å": "-1.41 -0.81 -0.65", "from_the_nearest_atom_with_the_most_spin_Å": 3.51, "neighbours": "1 C at 1.13 Å", "spin_on_each_atom": {"HSE06": 0.116, "DD-PBE0": 0.114, "r²SCAN": 0.118, "PBEsol": 0.106, "PBEsol on the mesh": 0.108}, "spin_in_its_sphere_in_HSE06": {"s": 0.068, "p": -0.001}, "isotropic_a_MHz": {"HSE06": 278, "DD-PBE0": 267, "r²SCAN": 293, "PBEsol": 233, "PBEsol on the mesh": 240}, "axial_b_MHz": {"HSE06": 1.98, "DD-PBE0": 2.15, "r²SCAN": 2.09, "PBEsol": 2.61, "PBEsol on the mesh": 2.77}, "principal_values_in_HSE06_MHz": [282, 276, 275], "axis_of_b_in_HSE06": "0.60 0.35 0.72"}, {"nucleus": "¹³C", "count": 1, "place_Å": "-0.52 -0.30 -0.17", "from_the_nearest_atom_with_the_most_spin_Å": 2.38, "neighbours": "1 H at 1.13 Å and 3 Si at 1.87 to 1.88 Å", "spin_on_each_atom": {"HSE06": 0.066, "DD-PBE0": 0.068, "r²SCAN": 0.064, "PBEsol": 0.072, "PBEsol on the mesh": 0.076}, "spin_in_its_sphere_in_HSE06": {"s": 0.023, "p": 0.004}, "isotropic_a_MHz": {"HSE06": 177, "DD-PBE0": 173, "r²SCAN": 185, "PBEsol": 160, "PBEsol on the mesh": 169}, "core's_part_of_a_in_HSE06_MHz": 4.83, "axial_b_MHz": {"HSE06": 1.16, "DD-PBE0": 1.24, "r²SCAN": 1.18, "PBEsol": 1.77, "PBEsol on the mesh": 2.04}, "principal_values_in_HSE06_MHz": [179, 177, 175]}, {"nucleus": "²⁹Si", "count": 1, "place_Å": "-0.21 -0.12 -2.01", "from_the_nearest_atom_with_the_most_spin_Å": 3.26, "neighbours": "4 C at 1.87 Å and 1 H at 1.94 Å", "spin_on_each_atom": {"HSE06": 0.022, "DD-PBE0": 0.022, "r²SCAN": 0.021, "PBEsol": 0.022, "PBEsol on the mesh": 0.022}, "spin_in_its_sphere_in_HSE06": {"s": 0.005, "p": 0.007, "d": 0.004}, "isotropic_a_MHz": {"HSE06": -43.6, "DD-PBE0": -43.3, "r²SCAN": -44.6, "PBEsol": -42.3, "PBEsol on the mesh": -44.0}, "axial_b_MHz": {"HSE06": -2.87, "DD-PBE0": -2.8, "r²SCAN": -2.86, "PBEsol": -2.58, "PBEsol on the mesh": -2.51}, "principal_values_in_HSE06_MHz": [-49.3, -41.1, -40.4], "axis_of_b_in_HSE06": "0.33 0.19 0.93"}, {"nucleus": "²⁹Si", "count": 2, "place_Å": "-0.22 -1.98 0.62", "from_the_nearest_atom_with_the_most_spin_Å": 3.23, "neighbours": "4 C at 1.87 to 1.88 Å and 1 H at 2.10 Å", "spin_on_each_atom": {"HSE06": 0.01, "DD-PBE0": 0.01, "r²SCAN": 0.009, "PBEsol": 0.01, "PBEsol on the mesh": 0.01}, "spin_in_its_sphere_in_HSE06": {"s": 0.004, "p": 0.003, "d": 0.001}, "isotropic_a_MHz": {"HSE06": -34.4, "DD-PBE0": -34.3, "r²SCAN": -34.4, "PBEsol": -34.0, "PBEsol on the mesh": -31.3}, "axial_b_MHz": {"HSE06": -1.3, "DD-PBE0": -1.27, "r²SCAN": -1.16, "PBEsol": -1.14, "PBEsol on the mesh": -1.12}, "principal_values_in_HSE06_MHz": [-37.0, -33.3, -32.9], "axis_of_b_in_HSE06": "-0.22 0.85 -0.48"}, {"nucleus": "¹³C", "count": 1, "place_Å": "1.36 0.78 2.57", "from_the_nearest_atom_with_the_most_spin_Å": 1.92, "neighbours": "3 Si at 1.89 to 1.90 Å and 1 As at 1.92 Å", "spin_on_each_atom": {"HSE06": 0.073, "DD-PBE0": 0.073, "r²SCAN": 0.073, "PBEsol": 0.074, "PBEsol on the mesh": 0.073}, "spin_in_its_sphere_in_HSE06": {"s": 0.004, "p": 0.035}, "isotropic_a_MHz": {"HSE06": 19.8, "DD-PBE0": 19.1, "r²SCAN": 26.3, "PBEsol": 18.1, "PBEsol on the mesh": 18.3}, "core's_part_of_a_in_HSE06_MHz": -7.3, "axial_b_MHz": {"HSE06": 7.55, "DD-PBE0": 7.59, "r²SCAN": 7.92, "PBEsol": 7.32, "PBEsol on the mesh": 7.18}, "principal_values_in_HSE06_MHz": [34.9, 12.3, 12.2], "axis_of_b_in_HSE06": "0.51 0.29 0.81"}, {"nucleus": "²⁹Si", "count": 2, "place_Å": "2.91 3.47 0.61", "from_the_nearest_atom_with_the_most_spin_Å": 3.04, "neighbours": "4 C at 1.87 to 1.89 Å", "spin_on_each_atom": {"HSE06": 0.019, "DD-PBE0": 0.019, "r²SCAN": 0.018, "PBEsol": 0.02, "PBEsol on the mesh": 0.02}, "spin_in_its_sphere_in_HSE06": {"s": 0.003, "p": 0.005, "d": 0.004}, "isotropic_a_MHz": {"HSE06": -22.6, "DD-PBE0": -22.2, "r²SCAN": -23.5, "PBEsol": -21.6, "PBEsol on the mesh": -20.7}, "axial_b_MHz": {"HSE06": -2.27, "DD-PBE0": -2.26, "r²SCAN": -2.34, "PBEsol": -2.11, "PBEsol on the mesh": -2.15}, "principal_values_in_HSE06_MHz": [-27.1, -20.6, -20.0], "axis_of_b_in_HSE06": "0.86 0.24 0.44"}, {"nucleus": "¹³C", "count": 2, "place_Å": "2.93 -0.13 -0.03", "from_the_nearest_atom_with_the_most_spin_Å": 1.92, "neighbours": "3 Si at 1.89 to 1.91 Å and 1 As at 1.92 Å", "spin_on_each_atom": {"HSE06": 0.058, "DD-PBE0": 0.059, "r²SCAN": 0.058, "PBEsol": 0.06, "PBEsol on the mesh": 0.058}, "spin_in_its_sphere_in_HSE06": {"s": 0.003, "p": 0.027}, "isotropic_a_MHz": {"HSE06": 14.8, "DD-PBE0": 14.6, "r²SCAN": 20.3, "PBEsol": 14.7, "PBEsol on the mesh": 12.9}, "core's_part_of_a_in_HSE06_MHz": -5.63, "axial_b_MHz": {"HSE06": 6.14, "DD-PBE0": 6.19, "r²SCAN": 6.41, "PBEsol": 5.98, "PBEsol on the mesh": 5.85}, "principal_values_in_HSE06_MHz": [27.1, 8.81, 8.49], "axis_of_b_in_HSE06": "1.00 0.09 0.03"}], "agreement_between_methods": {"about": "Each is against HSE06. The overlap is 1 − Σ|s − s′|/Σ(|s| + |s′|) over all atoms, and is 1 where their spins are the same. The counts and the mean are over the shells above that have a principal value of 5 MHz or more in HSE06, and the mean is of the changes' sizes, in the principal value whose axis lies nearest to that of HSE06's largest.", "DD-PBE0": {"overlap_of_the_atoms'_spins": 0.98, "shells_with_the_same_sign_of_a": "8 of 8", "same_strongest_shell": true, "mean_change_in_the_largest_principal_value_percent": 2}, "r²SCAN": {"overlap_of_the_atoms'_spins": 0.98, "shells_with_the_same_sign_of_a": "8 of 8", "same_strongest_shell": true, "mean_change_in_the_largest_principal_value_percent": 8}, "PBEsol": {"overlap_of_the_atoms'_spins": 0.93, "shells_with_the_same_sign_of_a": "8 of 8", "same_strongest_shell": true, "mean_change_in_the_largest_principal_value_percent": 7}}, "host_crystal": {"space_group": "P6_3mc", "primitive_cell_Å": ["3.0779 0.0000 0.0000", "-1.5390 2.6655 0.0000", "0.0000 0.0000 10.0772"], "supercell_matrix": [[0, 4, 0], [2, -1, -1], [-5, -2, 0]], "nearest_image_Å": 12.3}, "run_times": ["a rough start in PBEsol or PBEsol+U, an HSE06 relaxation, and the couplings in HSE06 and then in the three other methods, and in PBEsol on a mesh, in VASP (161 atoms): 2,971 s on 16 vCPUs (AMD EPYC)."]}